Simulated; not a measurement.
{"material": "amorphous Ti₀.₆Hf₀.₄O₂ on Ge", "family": "amorphous insulators on silicon, germanium and other cubic channels", "design": {"channel": "Ge", "host": "Ti", "guest": "Hf", "share": 0.4, "nitrogen": 0}, "what": "one cell of amorphous Ti₀.₆Hf₀.₄O₂", "formula": "Hf14Ti21O70", "method": "Quenched from the melt with the learned potential PET-MAD, which also gave the vibrations, and relaxed with its cell in r²SCAN (our DFT code). The gap with vibrations is from one snapshot, so its difference from the gap at rest is noisy. A gap is at Γ. It passes over one filled level for every 20 anions, and up to as many empty ones that are spread over fewer than ten atoms. The optical permittivity is from r²SCAN in VASP.", "check_against_measurements": {"summary": "This method failed its check, against internal photoemission from one group on 12 channels and photoemission from seven groups on silicon. Between channels, a change in the insulator's conduction edge over the channel's valence edge was 0.68 eV off (root mean square), where 0.5 was allowed and predicting no change gives 0.70. A change of insulator was 0.69 eV off for electrons, against 0.64, and 0.87 for holes, against 0.92. Without silica, both were about twice as far off as predicting no change. Against internal photoemission, the conduction edges of insulators other than silica lay 0.5 eV too low on silicon, on average, and 0.5 eV too high on germanium. Barriers for holes were 0.7 eV too high on average, and Al₂O₃'s and HfO₂'s on silicon 0.9 to 2.3 eV too high. Nine of the alloy channels weren't compared, SiGe among them. The channel's gap, which the barrier for electrons subtracts, is unchecked, as are the density, the permittivity and the bonds.", "properties": {}}, "caveats": ["By our own rule, a cell is partly crystallised if its cations' strongest Bragg peak is over half a perfect crystal's. Glassy ones have 0.15 to 0.4 of it, and some lie between.", "The hybrid's gaps of these glasses can miss those of real films by about 2 eV either way. Silica's is 9.9 eV against a measured 8.9 (Afanas'ev and Stesmans, 2000)."], "quench_ps": 13.8, "partly_crystallised": false, "density_g_cm3": 5.536, "optical_permittivity_zz": 4.446, "gap_ev": {"r2scan": 3.626, "hse06": 4.853, "dielectric_dependent_pbe0": 5.373, "dielectric_dependent_pbe0_with_vibrations": 4.943}, "cations": {"Hf": {"anions_around": 6.143, "median_bond_angstrom": 2.095}, "Ti": {"anions_around": 5.381, "median_bond_angstrom": 1.919}}, "largest_force_left_ev_angstrom": 0.052, "structure_from_learned_potential": {"lattice_angstrom": [[11.258, 0.0, 0.0], [0.0, 11.258, 0.0], [0.0, 0.0, 11.258]], "sites_fractional": [["O", 0.6551, 0.9104, 0.7614], ["Hf", 0.1082, 0.5423, 0.5744], ["Ti", 0.2699, 0.0694, 0.3742], ["O", 0.0182, 0.4038, 0.4914], ["Hf", 0.5507, 0.5484, 0.1397], ["Hf", 0.0138, 0.4421, 0.8912], ["O", 0.9237, 0.9939, 0.5031], ["O", 0.9621, 0.8605, 0.9767], ["O", 0.479, 0.0501, 0.8494], ["O", 0.9313, 0.9825, 0.2688], ["O", 0.9643, 0.2591, 0.8823], ["O", 0.3914, 0.9666, 0.3288], ["O", 0.0608, 0.0255, 0.8046], ["Ti", 0.3827, 0.336, 0.489], ["O", 0.5848, 0.1782, 0.2848], ["Ti", 0.4209, 0.1279, 0.9754], ["Hf", 0.4613, 0.7745, 0.3217], ["Ti", 0.7193, 0.7602, 0.1074], ["Hf", 0.29, 0.3525, 0.7643], ["Hf", 0.8175, 0.153, 0.5299], ["O", 0.7478, 0.9103, 0.0442], ["O", 0.7191, 0.0546, 0.4252], ["O", 0.1618, 0.8886, 0.6145], ["O", 0.2448, 0.3804, 0.5817], ["O", 0.7682, 0.5675, 0.4949], ["Hf", 0.7982, 0.8791, 0.8599], ["Ti", 0.6183, 0.5265, 0.4402], ["O", 0.1904, 0.8879, 0.094], ["O", 0.2498, 0.1346, 0.9554], ["Ti", 0.5609, 0.3548, 0.945], ["O", 0.4291, 0.2807, 0.8691], ["O", 0.4282, 0.456, 0.0409], ["O", 0.106, 0.6008, 0.3926], ["O", 0.3792, 0.0383, 0.1002], ["O", 0.6662, 0.267, 0.8441], ["Ti", 0.2557, 0.8054, 0.5028], ["O", 0.0502, 0.0906, 0.0414], ["Ti", 0.8263, 0.6892, 0.5833], ["Ti", 0.6726, 0.2286, 0.1651], ["O", 0.2401, 0.6672, 0.6105], ["O", 0.8987, 0.5134, 0.2924], ["O", 0.8052, 0.773, 0.2427], ["O", 0.53, 0.026, 0.5895], ["Ti", 0.8182, 0.4551, 0.1513], ["Ti", 0.0983, 0.1538, 0.8853], ["O", 0.7087, 0.8234, 0.5417], ["O", 0.3005, 0.6777, 0.9716], ["O", 0.5167, 0.4181, 0.509], ["O", 0.0958, 0.5862, 0.9489], ["Ti", 0.271, 0.5151, 0.9995], ["O", 0.163, 0.9363, 0.4001], ["O", 0.5448, 0.6659, 0.4316], ["O", 0.3923, 0.1795, 0.4252], ["O", 0.7697, 0.3215, 0.4821], ["O", 0.9109, 0.7592, 0.4384], ["Ti", 0.0637, 0.8809, 0.7354], ["O", 0.7331, 0.5911, 0.1036], ["Hf", 0.5411, 0.1569, 0.7262], ["Ti", 0.2146, 0.0415, 0.0995], ["O", 0.7131, 0.6593, 0.7035], ["O", 0.33, 0.5226, 0.8015], ["O", 0.1828, 0.1121, 0.2485], ["Ti", 0.821, 0.1988, 0.8075], ["O", 0.0343, 0.7094, 0.1776], ["O", 0.933, 0.4288, 0.0554], ["O", 0.7819, 0.1305, 0.1111], ["O", 0.4205, 0.2625, 0.6501], ["O", 0.4079, 0.8384, 0.5132], ["O", 0.4591, 0.7761, 0.7338], ["O", 0.8526, 0.4872, 0.8298], ["Hf", 0.314, 0.6969, 0.7871], ["Ti", 0.7289, 0.5846, 0.8419], ["Ti", 0.029, 0.0388, 0.3942], ["O", 0.7515, 0.7212, 0.932], ["O", 0.1739, 0.2148, 0.7427], ["O", 0.157, 0.1403, 0.4858], ["O", 0.544, 0.2108, 0.0485], ["O", 0.5954, 0.5066, 0.8915], ["O", 0.7167, 0.1442, 0.6756], ["O", 0.2121, 0.5208, 0.1511], ["O", 0.3102, 0.4347, 0.3735], ["O", 0.5645, 0.7374, 0.1517], ["O", 0.6048, 0.8923, 0.3352], ["Ti", 0.5671, 0.8619, 0.6416], ["Hf", 0.1041, 0.755, 0.0148], ["Hf", 0.901, 0.0045, 0.0916], ["Ti", 0.2611, 0.5656, 0.2968], ["O", 0.4136, 0.6101, 0.2388], ["O", 0.621, 0.4823, 0.2872], ["O", 0.6638, 0.3848, 0.0832], ["O", 0.2832, 0.7322, 0.355], ["O", 0.9716, 0.6304, 0.6272], ["O", 0.0895, 0.4311, 0.7202], ["Hf", 0.0844, 0.2644, 0.5903], ["Hf", 0.538, 0.053, 0.3981], ["O", 0.9054, 0.8358, 0.7235], ["O", 0.9541, 0.2033, 0.4111], ["Hf", 0.7852, 0.8861, 0.3882], ["O", 0.9307, 0.2074, 0.6649], ["Ti", 0.9709, 0.663, 0.3125], ["Ti", 0.8875, 0.3608, 0.3872], ["O", 0.1594, 0.7902, 0.8322], ["O", 0.1956, 0.3769, 0.928], ["O", 0.8077, 0.315, 0.2456], ["O", 0.8296, 0.0615, 0.8804]]}, "structure_after_r2scan": {"lattice_angstrom": [[10.995, 0.476, 0.23], [0.476, 11.327, -0.095], [0.23, -0.095, 11.164]], "sites_fractional": [["O", 0.6, 0.9158, 0.7257], ["Hf", 0.1093, 0.5344, 0.5727], ["Ti", 0.2601, 0.0658, 0.3832], ["O", 0.0124, 0.3953, 0.4992], ["Hf", 0.5473, 0.5654, 0.1063], ["Hf", 0.0215, 0.4407, 0.9008], ["O", 0.9142, 0.9932, 0.4923], ["O", 0.99, 0.8601, 0.983], ["O", 0.5518, 0.0428, 0.89], ["O", 0.9319, 0.972, 0.257], ["O", 0.9807, 0.2558, 0.8745], ["O", 0.3872, 0.9476, 0.3391], ["O", 0.0685, 0.0227, 0.802], ["Ti", 0.3933, 0.3343, 0.4748], ["O", 0.5796, 0.2023, 0.2932], ["Ti", 0.4488, 0.1334, 0.989], ["Hf", 0.4563, 0.7755, 0.3061], ["Ti", 0.7156, 0.775, 0.108], ["Hf", 0.3093, 0.3356, 0.754], ["Hf", 0.8036, 0.1528, 0.5286], ["O", 0.7463, 0.9253, 0.0561], ["O", 0.7087, 0.0552, 0.4231], ["O", 0.0851, 0.8492, 0.6211], ["O", 0.2536, 0.3742, 0.5745], ["O", 0.7625, 0.5583, 0.4815], ["Hf", 0.7224, 0.9216, 0.8619], ["Ti", 0.6043, 0.5491, 0.4346], ["O", 0.2331, 0.8839, 0.0862], ["O", 0.2807, 0.1073, 0.9442], ["Ti", 0.5716, 0.3573, 0.9417], ["O", 0.4568, 0.2604, 0.856], ["O", 0.4342, 0.4438, 0.0368], ["O", 0.1084, 0.591, 0.3966], ["O", 0.3982, 0.0674, 0.1264], ["O", 0.7156, 0.3078, 0.8566], ["Ti", 0.2227, 0.8081, 0.5198], ["O", 0.0695, 0.0874, 0.0395], ["Ti", 0.8141, 0.6788, 0.5767], ["Ti", 0.6776, 0.2513, 0.1781], ["O", 0.2345, 0.6504, 0.6152], ["O", 0.9091, 0.5171, 0.2859], ["O", 0.8214, 0.7608, 0.2333], ["O", 0.5089, 0.0158, 0.552], ["Ti", 0.8176, 0.4701, 0.1553], ["Ti", 0.1205, 0.1405, 0.8821], ["O", 0.7051, 0.8148, 0.53], ["O", 0.3139, 0.6582, 0.9669], ["O", 0.5182, 0.4297, 0.4918], ["O", 0.1044, 0.5791, 0.9587], ["Ti", 0.2712, 0.4976, 0.9989], ["O", 0.1554, 0.935, 0.4139], ["O", 0.5256, 0.7018, 0.4562], ["O", 0.3758, 0.1777, 0.4069], ["O", 0.7608, 0.3256, 0.5045], ["O", 0.9155, 0.7526, 0.4353], ["Ti", 0.0307, 0.8695, 0.7706], ["O", 0.743, 0.605, 0.0745], ["Hf", 0.5345, 0.1041, 0.707], ["Ti", 0.2336, 0.037, 0.0989], ["O", 0.7131, 0.6498, 0.7046], ["O", 0.3406, 0.4998, 0.7933], ["O", 0.1706, 0.0956, 0.254], ["Ti", 0.8374, 0.1984, 0.8143], ["O", 0.0773, 0.7113, 0.1898], ["O", 0.9361, 0.4115, 0.0617], ["O", 0.7979, 0.1493, 0.1287], ["O", 0.4421, 0.2479, 0.6307], ["O", 0.3514, 0.8631, 0.5803], ["O", 0.4753, 0.7288, 0.7171], ["O", 0.8693, 0.5273, 0.8523], ["Hf", 0.32, 0.6727, 0.7759], ["Ti", 0.7246, 0.6074, 0.8588], ["Ti", 0.0175, 0.0402, 0.3795], ["O", 0.7013, 0.7608, 0.9275], ["O", 0.1969, 0.2013, 0.7378], ["O", 0.1414, 0.1405, 0.4901], ["O", 0.5622, 0.2272, 0.0501], ["O", 0.593, 0.5268, 0.9106], ["O", 0.7059, 0.1338, 0.689], ["O", 0.2168, 0.502, 0.1536], ["O", 0.3235, 0.4399, 0.364], ["O", 0.5538, 0.7518, 0.1368], ["O", 0.6141, 0.8887, 0.3115], ["Ti", 0.5308, 0.8306, 0.6082], ["Hf", 0.1362, 0.7511, 0.0198], ["Hf", 0.9085, 0.0072, 0.0775], ["Ti", 0.2593, 0.57, 0.2936], ["O", 0.4002, 0.6268, 0.214], ["O", 0.6182, 0.5441, 0.2757], ["O", 0.6634, 0.4025, 0.0898], ["O", 0.2894, 0.7272, 0.3794], ["O", 0.9632, 0.6283, 0.6292], ["O", 0.0914, 0.4217, 0.7228], ["Hf", 0.0809, 0.2638, 0.609], ["Hf", 0.5343, 0.0528, 0.3733], ["O", 0.8649, 0.8588, 0.7601], ["O", 0.9333, 0.2011, 0.3954], ["Hf", 0.7897, 0.8835, 0.3814], ["O", 0.9239, 0.1979, 0.6591], ["Ti", 0.976, 0.6617, 0.3039], ["Ti", 0.8758, 0.3675, 0.4029], ["O", 0.1664, 0.7777, 0.8317], ["O", 0.2093, 0.3612, 0.9269], ["O", 0.7849, 0.3464, 0.2651], ["O", 0.8279, 0.0654, 0.899]]}, "run_times": ["r²SCAN and HSE06 on the channel's crystal in our DFT code (8 atoms): 44 s on 16 vCPUs (Intel Xeon).", "melt, quench and vibrations of the glass with PET-MAD, 6 runs (105 atoms): 894 to 1,101 s each on 4 vCPUs (Intel Xeon).", "r²SCAN relaxation of the glass in our DFT code, 6 runs (105 atoms): 194 to 494 s each on 16 vCPUs (AMD EPYC).", "levels of the glass in our DFT code, once with HSE06 and twice with dielectric-dependent PBE0, 6 runs (105 atoms): 345 to 821 s each on 16 vCPUs (AMD EPYC, Intel Xeon).", "melt and quench of the insulator on the channel with PET-MAD, 10 runs (224 atoms): 819 to 1,244 s each on 16 vCPUs (AMD EPYC, Intel Xeon).", "r²SCAN relaxation of the stack in our DFT code, 10 runs (224 atoms): 231 to 688 s each on 16 vCPUs (AMD EPYC, Intel Xeon)."]}